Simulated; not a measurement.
{"conductor": "Cu (fcc)", "boundary": "Σ7 (321)[-111] symmetric tilt boundary", "disorientation_deg": 38.2, "guest": "Ag", "series": ["The resistance that guests add to the Σ7 (321)[-111] symmetric tilt boundary of Cu (fcc)", "The resistance that Ag adds to conductors' grain boundaries"], "method": "Landauer transmission at zero bias between two semi-infinite perfect crystals, from plane-wave PAW DFT in our DFT code, in r²SCAN, PBEsol and LAK (the meta-GGA of Lebeda, Aschebrock and Kümmel), all on one structure. The junction's potential comes from a slab of 99 atoms, with about 15 Å or more of each crystal, k-points that span 38 Å or more, a Gaussian smearing of 0.1 eV and no search for lower electronic states. Each crystal's potential comes from a bulk run of its own. The plane waves fade out smoothly around 450 eV in r²SCAN, 360 eV in PBEsol and 570 eV in LAK. The conductance per area, G, is averaged over the electrons' energies at 300 K, with the atoms at rest, and is summed over 1,600 inequivalent k-points in r²SCAN, which the program refined. With G₁ and G₂ the perfect crystals' ballistic conductances, the specific resistance is 1/G − (1/G₁ + 1/G₂)/2, a formula that takes the arriving electrons' directions to be randomised. 1 fΩ m² is 10⁻¹⁵ Ω m². Those sizes and methods are of the cell with 4.18 guests per nm². The clean boundary has the same cutoffs, in its own repeat.", "structure_found_by": "The clean boundary is flat, ordered and at 0 K. 1,609 trials on interatomic potentials, ranked by the learned potential PET-MAD, proposed its forms. r²SCAN relaxed the best in a periodic bicrystal, whose boundaries are about 12 Å apart, and this is the lowest that ended soundly, or the simplest that ties with it. It was then set between two perfect crystals at r²SCAN's lattice, which were held at the offset of that bicrystal's grains, and r²SCAN relaxed the 18 Å between them again, in a slab with about 7 Å or more of each. At 1.05 guests per nm², a learned potential proposed the guest's sites, r²SCAN relaxed 7 of them, and the lowest sound one was taken. Each denser cell starts from that site in a smaller repeat, with no new search, so it needn't be the lowest form at its coverage, and whether it would form wasn't calculated. Every cell was relaxed as a bicrystal with guests at one of its two boundaries, whose grains could part and slide, and then between perfect crystals as the clean one was. The guests are an ordered array, and not a random one. The dilute guest had no moment over 0.1 μB, so no cell has spin.", "tests": "On 15 ordered grain boundaries in 11 conductors, 25 Å of each crystal in the slab changed the resistance by at most 0.5%. Relaxing a region about 10 Å thicker around each of those boundaries changed its resistance by at most 2%. As a second code, SIESTA with TBtrans repeated 200 of our smaller ordered boundaries in PBEsol, on the same structures and by the same formula. Of those, 95 had a guest, and 183 were drawn at random. It gave no result on 2 more. Our DFT code's whole resistance differed from SIESTA's by a median 1.3%, and by at most 20%. In seven null tests, in which the guest was the host's own atom in a shaken supercell, the resistance came within 1.5% of the clean boundary's, and our margin for a real change is twice that. Without the refined run, what the guests add in the main method moved by a median 0.2% of the clean boundary's resistance, and by at most 3%, in 51 cells of 19 cases. A null test at copper's coherent twin was then 3.6% off, so without that run the margin is 7% at a boundary that reflects under a tenth.", "lab_check": "We found no usable measurement of what a known amount of an impurity adds to a boundary's resistance. On elemental metals' clean boundaries this method missed its lab check, as in earlier studies, since real polycrystals resisted up to several times as much.", "the_dilute_site": {"about": "In r²SCAN, PBEsol and RPBE, on r²SCAN's structures, scaled to each method's lattice, at a fixed length and at 0 K. A negative energy favours the boundary over the guest's lowest site in the bulk. In 20 tests, twice the area moved such an energy by about 0.04 eV on average (3 to 6% of the mean size), and by 0.2 eV at most. The lab check above isn't of these energies.", "sort": "in place of Cu", "distance_from_the_boundary's_plane_A": 0.67, "segregation_energy_eV": {"r²SCAN": -0.56, "PBEsol": -0.54, "RPBE": -0.47}}, "by_coverage": [{"guests_per_nm2": 1.05, "guests'_spacing_along_their_rows_and_between_those_A": [9.1, 10.4], "doubts": ["Some of these results are doubtful; see the notes after them."], "results": {"r²SCAN": {"specific_resistance_fOhm_m2": 0.157, "conductance_per_fOhm_m2": 0.9701, "perfect_crystal's_ballistic_conductance_per_fOhm_m2": 1.14, "percent_of_channels_reflected": 15.2, "program's_estimate_of_the_k_sum's_error_in_the_conductance_percent": 0.3}, "PBEsol": {"specific_resistance_fOhm_m2": 0.156, "conductance_per_fOhm_m2": 0.9722, "perfect_crystal's_ballistic_conductance_per_fOhm_m2": 1.15, "percent_of_channels_reflected": 15.1, "program's_estimate_of_the_k_sum's_error_in_the_conductance_percent": 0.4}, "LAK": {"specific_resistance_fOhm_m2": 0.162, "conductance_per_fOhm_m2": 0.9634, "perfect_crystal's_ballistic_conductance_per_fOhm_m2": 1.14, "percent_of_channels_reflected": 15.6, "program's_estimate_of_the_k_sum's_error_in_the_conductance_percent": 0.3}}, "clean_boundary's_specific_resistance_fOhm_m2": {"r²SCAN": 0.157, "PBEsol": 0.155, "LAK": 0.162}, "added_resistance_fOhm_m2": {"r²SCAN": 0.001, "PBEsol": 0.0, "LAK": 0.0}, "added_as_percent_of_the_clean": {"r²SCAN": 0, "PBEsol": 0, "LAK": 0}, "agreement": "The change is within our margin of 3% in every method.", "in_r²SCAN": {"guest's_neighbours_within_1.25_times_its_shortest_bonds_A": {"Cu": [2.58, 2.64, 2.64, 2.65, 2.65, 2.67, 2.68, 2.72, 2.72, 2.91, 3.0, 3.01, 3.08, 3.24]}, "widening_over_the_clean_boundary_A": 0.05, "grains'_slide_from_the_start_A": 0.16, "largest_change_in_a_distance_under_3.5_A_from_the_start_A": 0.12, "guest's_Bader_charge_e": -0.07}, "notes_on_the_results": {"doubts": ["In r²SCAN and PBEsol and LAK this cell or the clean one lacks the second, refined self-consistent run, so their difference is less sure."]}}, {"guests_per_nm2": 4.18, "guests'_spacing_along_their_rows_and_between_those_A": [4.4, 5.5], "doubts": ["Some of these results are doubtful; see the notes after them."], "results": {"r²SCAN": {"specific_resistance_fOhm_m2": 0.186, "conductance_per_fOhm_m2": 0.9433, "perfect_crystal's_ballistic_conductance_per_fOhm_m2": 1.14, "percent_of_channels_reflected": 17.6, "program's_estimate_of_the_k_sum's_error_in_the_conductance_percent": 0.3}, "PBEsol": {"specific_resistance_fOhm_m2": 0.184, "conductance_per_fOhm_m2": 0.9458, "perfect_crystal's_ballistic_conductance_per_fOhm_m2": 1.15, "percent_of_channels_reflected": 17.4, "program's_estimate_of_the_k_sum's_error_in_the_conductance_percent": 0.4}, "LAK": {"specific_resistance_fOhm_m2": 0.193, "conductance_per_fOhm_m2": 0.9356, "perfect_crystal's_ballistic_conductance_per_fOhm_m2": 1.14, "percent_of_channels_reflected": 18.1, "program's_estimate_of_the_k_sum's_error_in_the_conductance_percent": 0.3}}, "clean_boundary's_specific_resistance_fOhm_m2": {"r²SCAN": 0.157, "PBEsol": 0.155, "LAK": 0.162}, "added_resistance_fOhm_m2": {"r²SCAN": 0.03, "PBEsol": 0.029, "LAK": 0.031}, "added_as_percent_of_the_clean": {"r²SCAN": 19, "PBEsol": 19, "LAK": 19}, "agreement": "All 3 methods with a value have it raise the resistance, by 19%.", "in_r²SCAN": {"guest's_neighbours_within_1.25_times_its_shortest_bonds_A": {"Cu": [2.6, 2.63, 2.64, 2.67, 2.67, 2.68, 2.68, 2.69, 2.69, 3.05, 3.07, 3.14, 3.15, 3.16, 3.17, 3.21]}, "widening_over_the_clean_boundary_A": 0.16, "grains'_slide_from_the_start_A": 0.38, "largest_change_in_a_distance_under_3.5_A_from_the_start_A": 0.3, "guest's_Bader_charge_e": -0.05}, "notes_on_the_results": {"doubts": ["From its start at the searched site the grains slid by 0.4 Å, and neighbours' distances changed by up to 0.3 Å. So the boundary has changed its form, and the added resistance includes that.", "In r²SCAN and PBEsol and LAK this cell or the clean one lacks the second, refined self-consistent run, so their difference is less sure."]}}], "the_boundary": {"about": "In r²SCAN, for the clean boundary in the periodic bicrystal. A bond joins atoms within 3.05 Å. An atom is disturbed if its neighbours lie, as a root mean square, over a tenth of the shortest bond from their places in either grain.", "lattice_constants_A": [3.576, 3.576, 3.576], "energy_J_m2": 0.951, "excess_volume_A3_per_A2": 0.25, "repeat's_area_A2": 23.9, "the_boundary's_plane_is": "no mirror or glide plane", "disturbed_atoms_per_nm2": 41.8, "net_bonds_missing_per_nm2": 16.7, "shortest_distances_A": {"bicrystal": {"Cu–Cu": 2.31}, "bulk": {"Cu–Cu": 2.53}}}, "structure_at_4.18_guests_per_nm2": {"guest's_place_among_the_atoms_between_counted_from_0": 16, "repeat_in_the_plane_A": [[4.1288, 3.8621, 0.0], [-2.0644, 3.8621, 0.0]], "lower_crystal": {"fills_the_heights_below_A": 3.216, "vectors_A": [[-2.0644, 3.8621, 0.0], [-4.1288, -3.8621, 0.0], [0.0, -2.4828, 0.4778]], "atoms_A": [["Cu", -0.828, 3.986, 6.322]]}, "atoms_between_A": [["Cu", 1.235, 3.436, 3.453], ["Cu", -0.83, 4.812, 3.936], ["Cu", -0.833, 2.33, 4.413], ["Cu", 3.295, 3.716, 4.889], ["Cu", 1.231, 5.095, 5.374], ["Cu", 1.229, 2.609, 5.838], ["Cu", -0.835, 3.983, 6.319], ["Cu", 3.287, 5.368, 6.818], ["Cu", 1.227, 6.764, 7.279], ["Cu", 1.228, 4.262, 7.763], ["Cu", 1.214, 1.764, 8.212], ["Cu", -0.84, 3.147, 8.723], ["Cu", 3.268, 4.568, 9.277], ["Cu", 1.235, 5.963, 9.623], ["Cu", 1.24, 3.377, 10.116], ["Cu", -0.87, 4.781, 10.558], ["Ag", -0.646, 2.426, 11.787], ["Cu", 3.219, 3.667, 11.796], ["Cu", 1.186, 5.062, 11.799], ["Cu", -0.88, 4.773, 13.03], ["Cu", 1.226, 3.369, 13.472], ["Cu", 1.219, 5.959, 13.972], ["Cu", 3.253, 4.564, 14.31], ["Cu", -0.856, 3.142, 14.869], ["Cu", 1.196, 1.758, 15.377], ["Cu", 1.21, 4.256, 15.825], ["Cu", 1.208, 6.758, 16.311], ["Cu", 3.267, 5.36, 16.771], ["Cu", -0.855, 3.975, 17.272], ["Cu", 1.208, 2.601, 17.748], ["Cu", 1.21, 5.087, 18.213], ["Cu", 3.273, 3.708, 18.703], ["Cu", -0.856, 2.321, 19.178], ["Cu", -0.853, 4.806, 19.656], ["Cu", 1.209, 3.428, 20.135], ["Cu", 1.21, 5.908, 20.608], ["Cu", 3.276, 4.529, 21.093]], "upper_crystal": {"fills_the_heights_above_A": 21.33, "vectors_A": [[2.0644, -3.8621, 0.0], [4.1288, 3.8621, 0.0], [0.0, 2.4828, 0.4778]], "atoms_A": [["Cu", 3.275, 3.7, 18.702]]}}, "run_times": ["r²SCAN relaxation between two leads, in our DFT code (67 atoms): 10 s on one H200.", "r²SCAN relaxation of a bicrystal and its third vector, in our DFT code, 2 runs (200 atoms): 150 to 266 s each on 32 vCPUs (AMD EPYC 9755, Intel Xeon).", "r²SCAN relaxation between two leads, in our DFT code, 2 runs (67 to 268 atoms): 115 to 657 s each on 32 vCPUs (AMD EPYC 9755, Intel Xeon).", "r²SCAN transmission in our DFT code, 2 runs (99 to 396 atoms): 106 to 753 s each on one H100.", "PBEsol transmission in our DFT code (396 atoms): 846 s on one H100.", "LAK transmission in our DFT code, 2 runs (99 to 396 atoms): 151 to 1,003 s each on one H100.", "PBEsol transmission in our DFT code, 2 runs (99 atoms): 2,506 to 2,897 s each on 32 vCPUs (AMD EPYC, Intel Xeon).", "r²SCAN relaxation of a bicrystal and its third vector, in our DFT code, 2 runs (50 atoms): 54 to 57 s each on 16 vCPUs (AMD EPYC, Intel Xeon 6975P-C).", "r²SCAN transmission in our DFT code (99 atoms): 1,396 s on 32 vCPUs (AMD EPYC 9755).", "LAK transmission in our DFT code (99 atoms): 1,876 s on 32 vCPUs (AMD EPYC 9755)."]}